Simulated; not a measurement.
{"formula": "GeSi", "space_group": "C2/m", "property": "orbital make-up of the electronic states", "method": {"name": "r²SCAN, with Löwdin's projections of the states", "program": "our DFT code", "known_error": "In our tests on 61 crystals, our DFT code and VASP agreed within 0.05 eV on a centre and 1 point on a share nine times in ten, but another choice of orbitals often changes a share by 10 to 60% of itself, and typically moves a centre by 0.1 eV, or by 0.3 for an early metal's d and 0.7 for a metal's p."}, "notes": ["Our DFT code projects the states on free atoms' orbitals, made orthogonal by Löwdin's method, and our own script averages over energy, so counts and shares are approximate.", "A shell's centre is the mean energy of the middle 80% of its filled states, over all its element's atoms, and its marks are the means around their 10% and 90% points. Its count includes its share of the bonds, so a formally empty shell has one too.", "Energies are from the valence-band top, and states are counted down to −17 eV. A shell may have gaps between its marks, so its centre is a mean and needn't be a level. Weight in a distant band can pull a mark far out, and the centre too.", "The shares of the highest filled and the lowest empty state are means over any states that are degenerate with them. Those within 0.3 eV can differ, since a flatter band nearby can outweigh that state.", "The rest of the states lies in shells that aren't named, such as most elements' outer s, or in no orbital, as between the atoms.", "The remaining notes are on the crystal's structure and ground state.", "The gap in r²SCAN is typically 20 to 30% too narrow, by our tests."], "caution": "The crystal's structure or ground state is in some doubt; see the notes after the results.", "values": {"filled_shells": {"Ge 4s": {"electrons_per_atom": 1.3, "centre_eV": -8.98, "lower_mark_eV": -11.6, "upper_mark_eV": -4.6}, "Ge 4p": {"electrons_per_atom": 2.8, "centre_eV": -3.33, "lower_mark_eV": -8.5, "upper_mark_eV": -1.0}, "Si 3p": {"electrons_per_atom": 2.7, "centre_eV": -3.55, "lower_mark_eV": -8.9, "upper_mark_eV": -1.1}}, "shares_within_0.3_eV_of_the_valence_band_top_percent": {"Ge 4p": 52, "Si 3p": 44, "Ge 4s": 1, "the rest": 3}, "shares_within_0.3_eV_of_the_conduction_band_bottom_percent": {"Si 3p": 31, "Ge 4s": 26, "Ge 4p": 24, "the rest": 20}, "shares_of_the_highest_filled_state_percent": {"Ge 4p": 56, "Si 3p": 41, "the rest": 3}, "shares_of_the_lowest_empty_state_percent": {"Si 3p": 40, "Ge 4s": 29, "Ge 4p": 15, "the rest": 16}}, "structure": {"cell": {"a": 17.683, "b": 3.921, "c": 7.574, "beta": 90.63}, "sites": [["Ge", "4i", 0.0582, 0, 0.4116], ["Ge", "4i", 0.2753, 0, 0.7477], ["Ge", "4i", 0.3703, 0, 0.9853], ["Si", "4i", 0.0568, 0, 0.0824], ["Si", "4i", 0.3022, 0, 0.2536], ["Si", "4i", 0.368, 0, 0.521]], "relaxed_in": "r²SCAN", "starting_structure": "a calculated one from the Open Quantum Materials Database"}, "ground_state": {"method": "r²SCAN", "program": "our DFT code", "energy_above_hull_meV_per_atom": 54, "magnetic_order": "none"}, "notes_on_the_results": {"notes": ["The remaining notes are on the crystal's structure and ground state.", "Another structure of this formula, one from the Materials Project in space group P2_1, lies 46 meV per atom below the crystal."]}, "run_times": {"this_property": ["Our DFT code, r²SCAN single point with density of states (12 atoms, 196 k-points, 1,800-point k-mesh for the density of states): 80 s on 16 vCPUs (Intel Xeon)."]}}